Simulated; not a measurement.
{"material": "amorphous Hf₀.₉Nd₀.₁O₁.₉₅ on GaN", "family": "amorphous insulators on GaN and silicon carbide", "design": {"channel": "GaN", "host": "Hf", "guest": "Nd", "share": 0.1, "nitrogen": 0}, "what": "one periodic stack of amorphous Hf₀.₉Nd₀.₁O₁.₉₅ and GaN(0001), with two interfaces", "formula": "Ga120Hf32Nd4H18N120O79", "method": "Quenched from the melt with the learned potential PET-MAD, and partly relaxed in r²SCAN (our DFT code) with the channel's inner planes held. The barriers use this stack's line-up, HSE06 edges for the channel, and dielectric-dependent PBE0 edges for the vibrating glass. The channel is two mirrored halves, whose backs are capped with hydrogen and face each other across a gap.", "check_against_measurements": {"summary": "Barriers for holes were compared with 18 photoemission values from three groups, mostly of simple oxides on GaN. A change of insulator within one group's values was 0.63 eV off, against 1.03 eV for predicting no change, but among the metal oxides alone it was hardly better than predicting no change. Barriers for electrons failed the same check (1.6 eV off, no better than no change), and oxynitrides, the interface's own dipole and the other properties are unchecked.", "properties": {"barrier for holes": {"bar": "missed, with an error in a change of 0.63 eV, where 0.5 was allowed and predicting no change gives 1.03", "least_change_taken_as_resolved": "0.65 eV"}}, "failed": {"barrier for electrons": "an error in a change of 1.63 eV, against a bar of 0.50 and 1.60 for predicting no change"}}, "known_limit": "Against 12 measured cases on GaN and SiC, ten of this method's conduction edges were within about 0.8 eV, as often high as low. MgO's was about 3 eV too low, and that of an oxide of Al and Ti 1.5 eV too high. So a change in the barrier for electrons between insulators was no better than predicting none. Where our DFT code holds a lanthanide's 4f shell in the core, it uses pslibrary's PAW files with an added f projector. That projector was set by agreement with VASP, so a repeat in VASP isn't wholly independent.", "caveats": ["The learned potential treated Nd as La. DFT has Nd with its 4f shell in the core, so the edges leave out any 4f levels.", "By our own rule, a cell is partly crystallised if its cations' strongest Bragg peak is over half a perfect crystal's. Glassy ones have 0.15 to 0.4 of it, and some lie between.", "The hybrid's gaps of these glasses can miss those of real films by about 2 eV either way. Silica's is 9.9 eV against a measured 8.9 (Afanas'ev and Stesmans, 2000), and MgO's barriers on GaN are 2.3 eV for holes and 0.1 for electrons, against a measured 1.2 and 2.8 (Supardan and colleagues, 2019)."], "against_photoemission": "This very pair wasn't compared. In the check's HfO₂ on GaN, the barrier for holes is 0.31 eV above the median of 2 series of measurements (whose values span 1.3 eV). This design may miss by another amount.", "quench_ps": 13.8, "partly_crystallised": false, "strongest_bragg_peak_of_the_cations": 0.325, "barriers_ev": {"electrons": 1.848, "holes": 1.121}, "r2scan_gap_at_one_k_point_ev": 2.309, "largest_force_left_ev_angstrom": 0.017, "structure_from_learned_potential": {"lattice_angstrom": [[9.567, 5.524, 0.0], [-9.567, 5.524, 0.0], [0.0, 0.0, 45.507]], "sites_fractional": [["Ga", 0.9945, 0.4985, 0.6162], ["Ga", 0.1646, 0.8341, 0.6163], ["Ga", 0.001, 0.0026, 0.6164], ["Ga", 0.1675, 0.336, 0.6154], ["Ga", 0.3273, 0.6643, 0.6135], ["Ga", 0.3312, 0.1687, 0.6179], ["Ga", 0.4967, 0.4977, 0.6172], ["Ga", 0.6734, 0.8325, 0.6164], ["Ga", 0.5012, 0.9951, 0.6198], ["Ga", 0.6617, 0.3357, 0.6151], ["Ga", 0.8324, 0.6632, 0.6146], ["Ga", 0.8314, 0.1652, 0.6173], ["N", 0.1601, 0.6656, 0.6015], ["N", 0.3372, 0.0026, 0.6043], ["N", 0.166, 0.1679, 0.6027], ["N", 0.333, 0.5004, 0.6015], ["N", 0.5026, 0.8317, 0.6034], ["N", 0.4936, 0.3318, 0.6017], ["N", 0.6642, 0.6627, 0.6027], ["N", 0.8346, 0.0015, 0.6022], ["N", 0.6627, 0.165, 0.6045], ["N", 0.8305, 0.4976, 0.6009], ["N", 0.9987, 0.8348, 0.6023], ["N", 0.9983, 0.3327, 0.6026], ["Ga", 0.165, 0.6663, 0.559], ["Ga", 0.3348, 0.001, 0.5605], ["Ga", 0.1669, 0.1667, 0.5596], ["Ga", 0.3336, 0.4996, 0.559], ["Ga", 0.501, 0.834, 0.5598], ["Ga", 0.4986, 0.3331, 0.5594], ["Ga", 0.6658, 0.6657, 0.5595], ["Ga", 0.8339, 0.0005, 0.5595], ["Ga", 0.6659, 0.166, 0.5604], ["Ga", 0.8333, 0.4996, 0.5587], ["Ga", 0.0002, 0.8338, 0.5594], ["Ga", 0.9997, 0.3332, 0.5597], ["N", 0.0, 0.5, 0.5454], ["N", 0.1667, 0.8333, 0.5454], ["N", 0.0, 0.0, 0.5454], ["N", 0.1667, 0.3333, 0.5454], ["N", 0.3333, 0.6667, 0.5454], ["N", 0.3333, 0.1667, 0.5454], ["N", 0.5, 0.5, 0.5454], ["N", 0.6667, 0.8333, 0.5454], ["N", 0.5, 0.0, 0.5454], ["N", 0.6667, 0.3333, 0.5454], ["N", 0.8333, 0.6667, 0.5454], ["N", 0.8333, 0.1667, 0.5454], ["Ga", 0.0, 0.5, 0.5024], ["Ga", 0.1667, 0.8333, 0.5024], ["Ga", 0.0, 0.0, 0.5024], ["Ga", 0.1667, 0.3333, 0.5024], ["Ga", 0.3333, 0.6667, 0.5024], ["Ga", 0.3333, 0.1667, 0.5024], ["Ga", 0.5, 0.5, 0.5024], ["Ga", 0.6667, 0.8333, 0.5024], ["Ga", 0.5, 0.0, 0.5024], ["Ga", 0.6667, 0.3333, 0.5024], ["Ga", 0.8333, 0.6667, 0.5024], ["Ga", 0.8333, 0.1667, 0.5024], ["N", 0.1667, 0.6667, 0.4883], ["N", 0.3333, 1.0, 0.4883], ["N", 0.1667, 0.1667, 0.4883], ["N", 0.3333, 0.5, 0.4883], ["N", 0.5, 0.8333, 0.4883], ["N", 0.5, 0.3333, 0.4883], ["N", 0.6667, 0.6667, 0.4883], ["N", 0.8333, 1.0, 0.4883], ["N", 0.6667, 0.1667, 0.4883], ["N", 0.8333, 0.5, 0.4883], ["N", 0.0, 0.8333, 0.4883], ["N", 1.0, 0.3333, 0.4883], ["Ga", 0.1667, 0.6667, 0.4453], ["Ga", 0.3333, 1.0, 0.4453], ["Ga", 0.1667, 0.1667, 0.4453], ["Ga", 0.3333, 0.5, 0.4453], ["Ga", 0.5, 0.8333, 0.4453], ["Ga", 0.5, 0.3333, 0.4453], ["Ga", 0.6667, 0.6667, 0.4453], ["Ga", 0.8333, 1.0, 0.4453], ["Ga", 0.6667, 0.1667, 0.4453], ["Ga", 0.8333, 0.5, 0.4453], ["Ga", 0.0, 0.8333, 0.4453], ["Ga", 1.0, 0.3333, 0.4453], ["N", 0.0, 0.5, 0.4313], ["N", 0.1667, 0.8333, 0.4313], ["N", 0.0, 0.0, 0.4313], ["N", 0.1667, 0.3333, 0.4313], ["N", 0.3333, 0.6667, 0.4313], ["N", 0.3333, 0.1667, 0.4313], ["N", 0.5, 0.5, 0.4313], ["N", 0.6667, 0.8333, 0.4313], ["N", 0.5, 0.0, 0.4313], ["N", 0.6667, 0.3333, 0.4313], ["N", 0.8333, 0.6667, 0.4313], ["N", 0.8333, 0.1667, 0.4313], ["Ga", 0.0, 0.5, 0.3883], ["Ga", 0.1667, 0.8333, 0.3883], ["Ga", 0.0, 0.0, 0.3883], ["Ga", 0.1667, 0.3333, 0.3883], ["Ga", 0.3333, 0.6667, 0.3883], ["Ga", 0.3333, 0.1667, 0.3883], ["Ga", 0.5, 0.5, 0.3883], ["Ga", 0.6667, 0.8333, 0.3883], ["Ga", 0.5, 0.0, 0.3883], ["Ga", 0.6667, 0.3333, 0.3883], ["Ga", 0.8333, 0.6667, 0.3883], ["Ga", 0.8333, 0.1667, 0.3883], ["N", 0.1667, 0.6667, 0.3742], ["N", 0.3333, 1.0, 0.3742], ["N", 0.1667, 0.1667, 0.3742], ["N", 0.3333, 0.5, 0.3742], ["N", 0.5, 0.8333, 0.3742], ["N", 0.5, 0.3333, 0.3742], ["N", 0.6667, 0.6667, 0.3742], ["N", 0.8333, 1.0, 0.3742], ["N", 0.6667, 0.1667, 0.3742], ["N", 0.8333, 0.5, 0.3742], ["N", 0.0, 0.8333, 0.3742], ["N", 1.0, 0.3333, 0.3742], ["H", 0.3333, 1.0, 0.3518], ["H", 0.1667, 0.1667, 0.3518], ["H", 0.3333, 0.5, 0.3518], ["H", 0.5, 0.8333, 0.3518], ["H", 0.6667, 0.6667, 0.3518], ["H", 0.6667, 0.1667, 0.3518], ["H", 0.8333, 0.5, 0.3518], ["H", 0.0, 0.8333, 0.3518], ["H", 1.0, 0.3333, 0.3518], ["Ga", 0.9951, 0.4949, 0.0007], ["Ga", 0.1699, 0.8332, 0.9967], ["Ga", 0.0061, 0.0027, 0.0017], ["Ga", 0.165, 0.3347, 0.0046], ["Ga", 0.3324, 0.6659, 0.9985], ["Ga", 0.3372, 0.1671, 0.0025], ["Ga", 0.4976, 0.4985, 0.9998], ["Ga", 0.6688, 0.8347, 0.9994], ["Ga", 0.4997, 0.0052, 0.996], ["Ga", 0.668, 0.3328, 0.9987], ["Ga", 0.8312, 0.6647, 0.9997], ["Ga", 0.8344, 0.1621, 0.0012], ["N", 0.164, 0.6641, 0.013], ["N", 0.3339, 0.9975, 0.0136], ["N", 0.1709, 0.1687, 0.0158], ["N", 0.335, 0.5031, 0.0149], ["N", 0.5006, 0.837, 0.0112], ["N", 0.5047, 0.3358, 0.0142], ["N", 0.6658, 0.6673, 0.0138], ["N", 0.8352, 0.997, 0.0147], ["N", 0.6665, 0.1649, 0.0131], ["N", 0.8312, 0.4991, 0.0137], ["N", 0.0015, 0.8313, 0.0127], ["N", 0.9952, 0.3304, 0.0158], ["Ga", 0.1666, 0.6668, 0.0562], ["Ga", 0.3335, 0.9985, 0.0566], ["Ga", 0.1673, 0.1665, 0.0582], ["Ga", 0.3347, 0.5017, 0.0575], ["Ga", 0.5001, 0.8344, 0.0557], ["Ga", 0.5014, 0.3344, 0.0571], ["Ga", 0.6668, 0.667, 0.0568], ["Ga", 0.8334, 0.9994, 0.0574], ["Ga", 0.6657, 0.166, 0.0564], ["Ga", 0.8328, 0.4996, 0.0569], ["Ga", 0.0008, 0.8325, 0.0563], ["Ga", 0.9987, 0.3331, 0.0581], ["N", 0.0, 0.5, 0.0711], ["N", 0.1667, 0.8333, 0.0711], ["N", 0.0, 0.0, 0.0711], ["N", 0.1667, 0.3333, 0.0711], ["N", 0.3333, 0.6667, 0.0711], ["N", 0.3333, 0.1667, 0.0711], ["N", 0.5, 0.5, 0.0711], ["N", 0.6667, 0.8333, 0.0711], ["N", 0.5, 0.0, 0.0711], ["N", 0.6667, 0.3333, 0.0711], ["N", 0.8333, 0.6667, 0.0711], ["N", 0.8333, 0.1667, 0.0711], ["Ga", 0.0, 0.5, 0.1141], ["Ga", 0.1667, 0.8333, 0.1141], ["Ga", 0.0, 0.0, 0.1141], ["Ga", 0.1667, 0.3333, 0.1141], ["Ga", 0.3333, 0.6667, 0.1141], ["Ga", 0.3333, 0.1667, 0.1141], ["Ga", 0.5, 0.5, 0.1141], ["Ga", 0.6667, 0.8333, 0.1141], ["Ga", 0.5, 0.0, 0.1141], ["Ga", 0.6667, 0.3333, 0.1141], ["Ga", 0.8333, 0.6667, 0.1141], ["Ga", 0.8333, 0.1667, 0.1141], ["N", 0.1667, 0.6667, 0.1282], ["N", 0.3333, 1.0, 0.1282], ["N", 0.1667, 0.1667, 0.1282], ["N", 0.3333, 0.5, 0.1282], ["N", 0.5, 0.8333, 0.1282], ["N", 0.5, 0.3333, 0.1282], ["N", 0.6667, 0.6667, 0.1282], ["N", 0.8333, 1.0, 0.1282], ["N", 0.6667, 0.1667, 0.1282], ["N", 0.8333, 0.5, 0.1282], ["N", 0.0, 0.8333, 0.1282], ["N", 1.0, 0.3333, 0.1282], ["Ga", 0.1667, 0.6667, 0.1712], ["Ga", 0.3333, 1.0, 0.1712], ["Ga", 0.1667, 0.1667, 0.1712], ["Ga", 0.3333, 0.5, 0.1712], ["Ga", 0.5, 0.8333, 0.1712], ["Ga", 0.5, 0.3333, 0.1712], ["Ga", 0.6667, 0.6667, 0.1712], ["Ga", 0.8333, 1.0, 0.1712], ["Ga", 0.6667, 0.1667, 0.1712], ["Ga", 0.8333, 0.5, 0.1712], ["Ga", 0.0, 0.8333, 0.1712], ["Ga", 1.0, 0.3333, 0.1712], ["N", 0.0, 0.5, 0.1853], ["N", 0.1667, 0.8333, 0.1853], ["N", 0.0, 0.0, 0.1853], ["N", 0.1667, 0.3333, 0.1853], ["N", 0.3333, 0.6667, 0.1853], ["N", 0.3333, 0.1667, 0.1853], ["N", 0.5, 0.5, 0.1853], ["N", 0.6667, 0.8333, 0.1853], ["N", 0.5, 0.0, 0.1853], ["N", 0.6667, 0.3333, 0.1853], ["N", 0.8333, 0.6667, 0.1853], ["N", 0.8333, 0.1667, 0.1853], ["Ga", 0.0, 0.5, 0.2283], ["Ga", 0.1667, 0.8333, 0.2283], ["Ga", 0.0, 0.0, 0.2283], ["Ga", 0.1667, 0.3333, 0.2283], ["Ga", 0.3333, 0.6667, 0.2283], ["Ga", 0.3333, 0.1667, 0.2283], ["Ga", 0.5, 0.5, 0.2283], ["Ga", 0.6667, 0.8333, 0.2283], ["Ga", 0.5, 0.0, 0.2283], ["Ga", 0.6667, 0.3333, 0.2283], ["Ga", 0.8333, 0.6667, 0.2283], ["Ga", 0.8333, 0.1667, 0.2283], ["N", 0.1667, 0.6667, 0.2424], ["N", 0.3333, 1.0, 0.2424], ["N", 0.1667, 0.1667, 0.2424], ["N", 0.3333, 0.5, 0.2424], ["N", 0.5, 0.8333, 0.2424], ["N", 0.5, 0.3333, 0.2424], ["N", 0.6667, 0.6667, 0.2424], ["N", 0.8333, 1.0, 0.2424], ["N", 0.6667, 0.1667, 0.2424], ["N", 0.8333, 0.5, 0.2424], ["N", 0.0, 0.8333, 0.2424], ["N", 1.0, 0.3333, 0.2424], ["H", 0.3333, 1.0, 0.2648], ["H", 0.1667, 0.1667, 0.2648], ["H", 0.3333, 0.5, 0.2648], ["H", 0.5, 0.8333, 0.2648], ["H", 0.6667, 0.6667, 0.2648], ["H", 0.6667, 0.1667, 0.2648], ["H", 0.8333, 0.5, 0.2648], ["H", 0.0, 0.8333, 0.2648], ["H", 1.0, 0.3333, 0.2648], ["O", 0.7267, 0.8436, 0.6562], ["O", 0.204, 0.9575, 0.7687], ["O", 0.983, 0.8061, 0.8257], ["O", 0.9514, 0.4652, 0.6562], ["O", 0.6064, 0.5537, 0.8973], ["O", 0.9873, 0.363, 0.9091], ["Hf", 0.3338, 0.526, 0.6826], ["Hf", 0.4987, 0.1926, 0.9307], ["O", 0.8353, 0.2407, 0.8551], ["Hf", 0.6387, 0.8921, 0.69], ["O", 0.0654, 0.3877, 0.8211], ["O", 0.8112, 0.6492, 0.9585], ["Hf", 0.657, 0.6553, 0.9373], ["O", 0.6324, 0.2852, 0.702], ["O", 0.1526, 0.3375, 0.9645], ["O", 0.3415, 0.4567, 0.8042], ["O", 0.0404, 0.6304, 0.7622], ["Hf", 0.1517, 0.4949, 0.9372], ["O", 0.22, 0.2156, 0.7635], ["Hf", 0.6191, 0.1723, 0.8627], ["O", 0.646, 0.3823, 0.6534], ["O", 0.4647, 0.3286, 0.7856], ["O", 0.038, 0.0946, 0.8528], ["Hf", 0.4758, 0.4235, 0.8272], ["O", 0.3497, 0.2248, 0.909], ["Hf", 0.838, 0.0507, 0.8608], ["O", 0.6933, 0.2839, 0.9021], ["O", 0.3134, 0.6561, 0.958], ["O", 0.4664, 0.4902, 0.6578], ["O", 0.7414, 0.8433, 0.8549], ["Hf", 0.4952, 0.7859, 0.8516], ["O", 0.5007, 0.5095, 0.9595], ["O", 0.06, 0.9447, 0.7101], ["O", 0.7526, 0.8142, 0.7118], ["O", 0.0319, 0.0363, 0.9615], ["O", 0.3399, 0.8324, 0.8618], ["O", 0.7513, 0.4941, 0.7655], ["O", 0.2369, 0.8062, 0.7178], ["O", 0.711, 0.5624, 0.8219], ["Nd", 0.3711, 0.8409, 0.9187], ["Hf", 0.3536, 0.1443, 0.7574], ["Hf", 0.0493, 0.4756, 0.7431], ["O", 0.8499, 0.6612, 0.6552], ["O", 0.8318, 0.1379, 0.9603], ["O", 0.887, 0.2973, 0.7624], ["Nd", 0.0461, 0.0216, 0.8027], ["O", 0.1129, 0.6636, 0.8218], ["Hf", 0.7476, 0.6687, 0.8629], ["O", 0.5596, 0.1864, 0.7604], ["O", 0.8276, 0.8152, 0.911], ["O", 0.2826, 0.5636, 0.8564], ["O", 0.0222, 0.0024, 0.6577], ["O", 0.8545, 0.4364, 0.8127], ["Hf", 0.807, 0.4866, 0.6827], ["Hf", 0.1804, 0.8496, 0.8467], ["O", 0.1483, 0.6379, 0.9089], ["O", 0.2893, 0.6452, 0.6535], ["Hf", 0.4886, 0.3382, 0.6865], ["Hf", 0.9144, 0.6348, 0.7993], ["O", 0.3485, 0.1839, 0.9621], ["Hf", 0.7124, 0.2192, 0.7324], ["O", 0.4923, 0.0314, 0.9545], ["O", 0.5405, 0.5844, 0.7552], ["O", 0.0385, 0.1979, 0.7047], ["O", 0.4536, 0.7291, 0.6981], ["O", 0.425, 0.7496, 0.8114], ["O", 0.4653, 0.0706, 0.8946], ["Hf", 0.6514, 0.3317, 0.7969], ["O", 0.6517, 0.5208, 0.7035], ["Nd", 0.0066, 0.7454, 0.9231], ["O", 0.2169, 0.5072, 0.7651], ["Nd", 0.0066, 0.4838, 0.8658], ["O", 0.1516, 0.9155, 0.8855], ["O", 0.8667, 0.0701, 0.8125], ["O", 0.1799, 0.8339, 0.9565], ["O", 0.3537, 0.3945, 0.7113], ["O", 0.5018, 0.9476, 0.6612], ["O", 0.559, 0.2954, 0.8393], ["Hf", 0.3954, 0.5109, 0.8852], ["O", 0.9714, 0.4556, 0.9598], ["O", 0.532, 0.6032, 0.8483], ["O", 0.6208, 0.9925, 0.8564], ["O", 0.6825, 0.0446, 0.7176], ["O", 0.2507, 0.4053, 0.9149], ["Hf", 0.2087, 0.2203, 0.9401], ["O", 0.9126, 0.6737, 0.7099], ["Hf", 0.8218, 0.279, 0.934], ["Hf", 0.3482, 0.4283, 0.7606], ["O", 0.6642, 0.1698, 0.8112], ["O", 0.1692, 0.3534, 0.6568], ["O", 0.8379, 0.1597, 0.6576], ["O", 0.9005, 0.6288, 0.8756], ["O", 0.3261, 0.196, 0.6587], ["Hf", 0.0827, 0.8104, 0.7385], ["O", 0.3359, 0.3306, 0.8588], ["O", 0.0698, 0.1028, 0.9094], ["O", 0.6939, 0.8385, 0.9577], ["O", 0.9054, 0.7736, 0.7666], ["O", 0.2445, 0.0451, 0.8343], ["Hf", 0.311, 0.8072, 0.6787], ["O", 0.6729, 0.3152, 0.9575], ["O", 0.4775, 0.7153, 0.8974], ["O", 0.1561, 0.495, 0.7052], ["O", 0.8897, 0.3836, 0.7102], ["Hf", 0.8682, 0.9928, 0.9334], ["Hf", 0.8899, 0.8231, 0.6815], ["Hf", 0.9914, 0.3148, 0.6791], ["O", 0.8032, 0.0802, 0.9042], ["Hf", 0.1614, 0.1316, 0.6904], ["O", 0.3444, 0.1597, 0.7142], ["Hf", 0.2066, 0.121, 0.8745], ["Hf", 0.7254, 0.6357, 0.741], ["O", 0.1825, 0.8399, 0.6562], ["Hf", 0.8749, 0.2509, 0.8078], ["Hf", 0.2437, 0.5722, 0.8122]]}, "structure_after_r2scan": {"lattice_angstrom": [[9.567, 5.524, 0.0], [-9.567, 5.524, 0.0], [0.0, 0.0, 45.507]], "sites_fractional": [["Ga", 0.9947, 0.4986, 0.6164], ["Ga", 0.1647, 0.8338, 0.6165], ["Ga", 0.0011, 0.003, 0.6169], ["Ga", 0.1672, 0.3357, 0.6157], ["Ga", 0.3272, 0.6639, 0.6138], ["Ga", 0.3311, 0.1687, 0.6182], ["Ga", 0.497, 0.4979, 0.6175], ["Ga", 0.6735, 0.833, 0.6167], ["Ga", 0.5008, 0.9949, 0.6201], ["Ga", 0.6617, 0.3361, 0.6155], ["Ga", 0.8327, 0.6635, 0.615], ["Ga", 0.8311, 0.165, 0.6174], ["N", 0.1603, 0.6656, 0.6016], ["N", 0.3371, 0.0027, 0.6045], ["N", 0.1662, 0.1679, 0.6028], ["N", 0.3329, 0.5, 0.6017], ["N", 0.5026, 0.8316, 0.6036], ["N", 0.4936, 0.3321, 0.6019], ["N", 0.6646, 0.6631, 0.6029], ["N", 0.8349, 0.0015, 0.6023], ["N", 0.6625, 0.1652, 0.6046], ["N", 0.8306, 0.498, 0.6011], ["N", 0.999, 0.8353, 0.6025], ["N", 0.9984, 0.3329, 0.6027], ["Ga", 0.1649, 0.6663, 0.5591], ["Ga", 0.3348, 0.0012, 0.5607], ["Ga", 0.1669, 0.1668, 0.5598], ["Ga", 0.3336, 0.4996, 0.5592], ["Ga", 0.5011, 0.834, 0.56], ["Ga", 0.4986, 0.3331, 0.5596], ["Ga", 0.6659, 0.6658, 0.5597], ["Ga", 0.8341, 0.0005, 0.5596], ["Ga", 0.6657, 0.166, 0.5605], ["Ga", 0.8333, 0.4998, 0.5589], ["Ga", 0.0002, 0.8339, 0.5596], ["Ga", 0.9997, 0.3333, 0.5598], ["N", 0.0, 0.5, 0.5454], ["N", 0.1667, 0.8333, 0.5454], ["N", 0.0, 0.0, 0.5454], ["N", 0.1667, 0.3333, 0.5454], ["N", 0.3333, 0.6667, 0.5454], ["N", 0.3333, 0.1667, 0.5454], ["N", 0.5, 0.5, 0.5454], ["N", 0.6667, 0.8333, 0.5454], ["N", 0.5, 0.0, 0.5454], ["N", 0.6667, 0.3333, 0.5454], ["N", 0.8333, 0.6667, 0.5454], ["N", 0.8333, 0.1667, 0.5454], ["Ga", 0.0, 0.5, 0.5024], ["Ga", 0.1667, 0.8333, 0.5024], ["Ga", 0.0, 0.0, 0.5024], ["Ga", 0.1667, 0.3333, 0.5024], ["Ga", 0.3333, 0.6667, 0.5024], ["Ga", 0.3333, 0.1667, 0.5024], ["Ga", 0.5, 0.5, 0.5024], ["Ga", 0.6667, 0.8333, 0.5024], ["Ga", 0.5, 0.0, 0.5024], ["Ga", 0.6667, 0.3333, 0.5024], ["Ga", 0.8333, 0.6667, 0.5024], ["Ga", 0.8333, 0.1667, 0.5024], ["N", 0.1667, 0.6667, 0.4883], ["N", 0.3333, 1.0, 0.4883], ["N", 0.1667, 0.1667, 0.4883], ["N", 0.3333, 0.5, 0.4883], ["N", 0.5, 0.8333, 0.4883], ["N", 0.5, 0.3333, 0.4883], ["N", 0.6667, 0.6667, 0.4883], ["N", 0.8333, 1.0, 0.4883], ["N", 0.6667, 0.1667, 0.4883], ["N", 0.8333, 0.5, 0.4883], ["N", 0.0, 0.8333, 0.4883], ["N", 1.0, 0.3333, 0.4883], ["Ga", 0.1667, 0.6667, 0.4453], ["Ga", 0.3333, 1.0, 0.4453], ["Ga", 0.1667, 0.1667, 0.4453], ["Ga", 0.3333, 0.5, 0.4453], ["Ga", 0.5, 0.8333, 0.4453], ["Ga", 0.5, 0.3333, 0.4453], ["Ga", 0.6667, 0.6667, 0.4453], ["Ga", 0.8333, 1.0, 0.4453], ["Ga", 0.6667, 0.1667, 0.4453], ["Ga", 0.8333, 0.5, 0.4453], ["Ga", 0.0, 0.8333, 0.4453], ["Ga", 1.0, 0.3333, 0.4453], ["N", 0.0, 0.5, 0.4313], ["N", 0.1667, 0.8333, 0.4313], ["N", 0.0, 0.0, 0.4313], ["N", 0.1667, 0.3333, 0.4313], ["N", 0.3333, 0.6667, 0.4313], ["N", 0.3333, 0.1667, 0.4313], ["N", 0.5, 0.5, 0.4313], ["N", 0.6667, 0.8333, 0.4313], ["N", 0.5, 0.0, 0.4313], ["N", 0.6667, 0.3333, 0.4313], ["N", 0.8333, 0.6667, 0.4313], ["N", 0.8333, 0.1667, 0.4313], ["Ga", 0.0, 0.5, 0.3883], ["Ga", 0.1667, 0.8333, 0.3883], ["Ga", 0.0, 0.0, 0.3883], ["Ga", 0.1667, 0.3333, 0.3883], ["Ga", 0.3333, 0.6667, 0.3883], ["Ga", 0.3333, 0.1667, 0.3883], ["Ga", 0.5, 0.5, 0.3883], ["Ga", 0.6667, 0.8333, 0.3883], ["Ga", 0.5, 0.0, 0.3883], ["Ga", 0.6667, 0.3333, 0.3883], ["Ga", 0.8333, 0.6667, 0.3883], ["Ga", 0.8333, 0.1667, 0.3883], ["N", 0.1667, 0.6667, 0.3742], ["N", 0.3333, 1.0, 0.3742], ["N", 0.1667, 0.1667, 0.3742], ["N", 0.3333, 0.5, 0.3742], ["N", 0.5, 0.8333, 0.3742], ["N", 0.5, 0.3333, 0.3742], ["N", 0.6667, 0.6667, 0.3742], ["N", 0.8333, 1.0, 0.3742], ["N", 0.6667, 0.1667, 0.3742], ["N", 0.8333, 0.5, 0.3742], ["N", 0.0, 0.8333, 0.3742], ["N", 1.0, 0.3333, 0.3742], ["H", 0.3333, 1.0, 0.3518], ["H", 0.1667, 0.1667, 0.3518], ["H", 0.3333, 0.5, 0.3518], ["H", 0.5, 0.8333, 0.3518], ["H", 0.6667, 0.6667, 0.3518], ["H", 0.6667, 0.1667, 0.3518], ["H", 0.8333, 0.5, 0.3518], ["H", 0.0, 0.8333, 0.3518], ["H", 1.0, 0.3333, 0.3518], ["Ga", 0.9963, 0.4954, 0.0003], ["Ga", 0.1706, 0.8338, 0.9966], ["Ga", 0.0081, 0.0047, 0.0016], ["Ga", 0.1662, 0.336, 0.0045], ["Ga", 0.3336, 0.6673, 0.9983], ["Ga", 0.3385, 0.1682, 0.0025], ["Ga", 0.4999, 0.5005, 0.9997], ["Ga", 0.6709, 0.8362, 0.9995], ["Ga", 0.5001, 0.005, 0.9959], ["Ga", 0.6691, 0.333, 0.9984], ["Ga", 0.8328, 0.6654, 0.9998], ["Ga", 0.8352, 0.1634, 0.0012], ["N", 0.165, 0.6647, 0.013], ["N", 0.3347, 0.9983, 0.0135], ["N", 0.1728, 0.1706, 0.0159], ["N", 0.3367, 0.5047, 0.0147], ["N", 0.5021, 0.8377, 0.0113], ["N", 0.5065, 0.3372, 0.0141], ["N", 0.668, 0.6686, 0.0139], ["N", 0.837, 0.9988, 0.0147], ["N", 0.667, 0.1651, 0.0131], ["N", 0.8325, 0.4993, 0.0136], ["N", 0.0027, 0.8327, 0.0127], ["N", 0.9965, 0.3315, 0.0158], ["Ga", 0.1665, 0.6667, 0.0561], ["Ga", 0.3335, 0.9986, 0.0564], ["Ga", 0.1676, 0.1669, 0.0581], ["Ga", 0.335, 0.502, 0.0572], ["Ga", 0.5001, 0.8346, 0.0556], ["Ga", 0.5017, 0.3347, 0.0569], ["Ga", 0.667, 0.6671, 0.0567], ["Ga", 0.8336, 0.9996, 0.0573], ["Ga", 0.6657, 0.166, 0.0562], ["Ga", 0.8328, 0.4996, 0.0567], ["Ga", 0.0009, 0.8327, 0.0562], ["Ga", 0.9988, 0.3332, 0.058], ["N", 0.0, 0.5, 0.0711], ["N", 0.1667, 0.8333, 0.0711], ["N", 0.0, 0.0, 0.0711], ["N", 0.1667, 0.3333, 0.0711], ["N", 0.3333, 0.6667, 0.0711], ["N", 0.3333, 0.1667, 0.0711], ["N", 0.5, 0.5, 0.0711], ["N", 0.6667, 0.8333, 0.0711], ["N", 0.5, 0.0, 0.0711], ["N", 0.6667, 0.3333, 0.0711], ["N", 0.8333, 0.6667, 0.0711], ["N", 0.8333, 0.1667, 0.0711], ["Ga", 0.0, 0.5, 0.1141], ["Ga", 0.1667, 0.8333, 0.1141], ["Ga", 0.0, 0.0, 0.1141], ["Ga", 0.1667, 0.3333, 0.1141], ["Ga", 0.3333, 0.6667, 0.1141], ["Ga", 0.3333, 0.1667, 0.1141], ["Ga", 0.5, 0.5, 0.1141], ["Ga", 0.6667, 0.8333, 0.1141], ["Ga", 0.5, 0.0, 0.1141], ["Ga", 0.6667, 0.3333, 0.1141], ["Ga", 0.8333, 0.6667, 0.1141], ["Ga", 0.8333, 0.1667, 0.1141], ["N", 0.1667, 0.6667, 0.1282], ["N", 0.3333, 1.0, 0.1282], ["N", 0.1667, 0.1667, 0.1282], ["N", 0.3333, 0.5, 0.1282], ["N", 0.5, 0.8333, 0.1282], ["N", 0.5, 0.3333, 0.1282], ["N", 0.6667, 0.6667, 0.1282], ["N", 0.8333, 1.0, 0.1282], ["N", 0.6667, 0.1667, 0.1282], ["N", 0.8333, 0.5, 0.1282], ["N", 0.0, 0.8333, 0.1282], ["N", 1.0, 0.3333, 0.1282], ["Ga", 0.1667, 0.6667, 0.1712], ["Ga", 0.3333, 1.0, 0.1712], ["Ga", 0.1667, 0.1667, 0.1712], ["Ga", 0.3333, 0.5, 0.1712], ["Ga", 0.5, 0.8333, 0.1712], ["Ga", 0.5, 0.3333, 0.1712], ["Ga", 0.6667, 0.6667, 0.1712], ["Ga", 0.8333, 1.0, 0.1712], ["Ga", 0.6667, 0.1667, 0.1712], ["Ga", 0.8333, 0.5, 0.1712], ["Ga", 0.0, 0.8333, 0.1712], ["Ga", 1.0, 0.3333, 0.1712], ["N", 0.0, 0.5, 0.1853], ["N", 0.1667, 0.8333, 0.1853], ["N", 0.0, 0.0, 0.1853], ["N", 0.1667, 0.3333, 0.1853], ["N", 0.3333, 0.6667, 0.1853], ["N", 0.3333, 0.1667, 0.1853], ["N", 0.5, 0.5, 0.1853], ["N", 0.6667, 0.8333, 0.1853], ["N", 0.5, 0.0, 0.1853], ["N", 0.6667, 0.3333, 0.1853], ["N", 0.8333, 0.6667, 0.1853], ["N", 0.8333, 0.1667, 0.1853], ["Ga", 0.0, 0.5, 0.2283], ["Ga", 0.1667, 0.8333, 0.2283], ["Ga", 0.0, 0.0, 0.2283], ["Ga", 0.1667, 0.3333, 0.2283], ["Ga", 0.3333, 0.6667, 0.2283], ["Ga", 0.3333, 0.1667, 0.2283], ["Ga", 0.5, 0.5, 0.2283], ["Ga", 0.6667, 0.8333, 0.2283], ["Ga", 0.5, 0.0, 0.2283], ["Ga", 0.6667, 0.3333, 0.2283], ["Ga", 0.8333, 0.6667, 0.2283], ["Ga", 0.8333, 0.1667, 0.2283], ["N", 0.1667, 0.6667, 0.2424], ["N", 0.3333, 1.0, 0.2424], ["N", 0.1667, 0.1667, 0.2424], ["N", 0.3333, 0.5, 0.2424], ["N", 0.5, 0.8333, 0.2424], ["N", 0.5, 0.3333, 0.2424], ["N", 0.6667, 0.6667, 0.2424], ["N", 0.8333, 1.0, 0.2424], ["N", 0.6667, 0.1667, 0.2424], ["N", 0.8333, 0.5, 0.2424], ["N", 0.0, 0.8333, 0.2424], ["N", 1.0, 0.3333, 0.2424], ["H", 0.3333, 1.0, 0.2648], ["H", 0.1667, 0.1667, 0.2648], ["H", 0.3333, 0.5, 0.2648], ["H", 0.5, 0.8333, 0.2648], ["H", 0.6667, 0.6667, 0.2648], ["H", 0.6667, 0.1667, 0.2648], ["H", 0.8333, 0.5, 0.2648], ["H", 0.0, 0.8333, 0.2648], ["H", 1.0, 0.3333, 0.2648], ["O", 0.7261, 0.8447, 0.6565], ["O", 0.1989, 0.9551, 0.7693], ["O", 0.9604, 0.7969, 0.8263], ["O", 0.9514, 0.4661, 0.6563], ["O", 0.6175, 0.5678, 0.8964], ["O", 0.9922, 0.365, 0.9087], ["Hf", 0.3329, 0.5245, 0.6829], ["Hf", 0.5001, 0.1911, 0.9307], ["O", 0.8345, 0.2435, 0.8551], ["Hf", 0.6369, 0.8902, 0.6905], ["O", 0.0629, 0.3884, 0.8213], ["O", 0.8166, 0.6502, 0.9586], ["Hf", 0.6659, 0.6625, 0.9372], ["O", 0.6319, 0.2854, 0.7025], ["O", 0.1573, 0.3433, 0.9645], ["O", 0.3434, 0.4635, 0.8042], ["O", 0.0394, 0.6287, 0.7619], ["Hf", 0.1548, 0.4989, 0.9368], ["O", 0.2149, 0.2105, 0.7649], ["Hf", 0.6172, 0.1719, 0.8625], ["O", 0.6458, 0.3821, 0.6537], ["O", 0.4595, 0.3271, 0.7858], ["O", 0.0391, 0.1002, 0.8531], ["Hf", 0.476, 0.429, 0.8274], ["O", 0.3545, 0.2284, 0.909], ["Hf", 0.8386, 0.0536, 0.8608], ["O", 0.6932, 0.2841, 0.9019], ["O", 0.3145, 0.6613, 0.9579], ["O", 0.466, 0.4907, 0.6579], ["O", 0.7567, 0.8495, 0.856], ["Hf", 0.4765, 0.7877, 0.8519], ["O", 0.5092, 0.5172, 0.9596], ["O", 0.0596, 0.9462, 0.7102], ["O", 0.7512, 0.814, 0.7121], ["O", 0.0386, 0.0431, 0.9619], ["O", 0.322, 0.8277, 0.863], ["O", 0.7483, 0.4929, 0.7656], ["O", 0.2344, 0.805, 0.718], ["O", 0.7066, 0.5573, 0.8219], ["Nd", 0.3609, 0.8418, 0.919], ["Hf", 0.3498, 0.1408, 0.7583], ["Hf", 0.0465, 0.4739, 0.7426], ["O", 0.8498, 0.6625, 0.6554], ["O", 0.836, 0.1415, 0.9605], ["O", 0.8841, 0.2969, 0.7624], ["Nd", 0.0417, 0.0144, 0.8042], ["O", 0.1035, 0.6609, 0.822], ["Hf", 0.7584, 0.6768, 0.8604], ["O", 0.5568, 0.185, 0.7608], ["O", 0.8411, 0.8227, 0.9129], ["O", 0.2777, 0.564, 0.8559], ["O", 0.0217, 0.005, 0.6581], ["O", 0.8498, 0.4335, 0.8127], ["Hf", 0.8072, 0.4874, 0.6831], ["Hf", 0.1469, 0.8299, 0.8514], ["O", 0.1449, 0.6396, 0.9089], ["O", 0.2879, 0.643, 0.6535], ["Hf", 0.4881, 0.3357, 0.6868], ["Hf", 0.912, 0.6303, 0.7988], ["O", 0.3527, 0.1877, 0.9623], ["Hf", 0.7093, 0.2171, 0.7329], ["O", 0.4902, 0.0275, 0.9547], ["O", 0.5365, 0.5796, 0.7548], ["O", 0.0342, 0.1976, 0.7055], ["O", 0.4517, 0.7275, 0.6983], ["O", 0.415, 0.7524, 0.8112], ["O", 0.4659, 0.0686, 0.8948], ["Hf", 0.6465, 0.3289, 0.7974], ["O", 0.6497, 0.5195, 0.7037], ["Nd", 0.0052, 0.7425, 0.9238], ["O", 0.2105, 0.5002, 0.765], ["Nd", 0.0136, 0.4815, 0.8652], ["O", 0.1512, 0.922, 0.8902], ["O", 0.8684, 0.0717, 0.8126], ["O", 0.1792, 0.8334, 0.9566], ["O", 0.3459, 0.3866, 0.7108], ["O", 0.4996, 0.947, 0.6614], ["O", 0.5528, 0.2921, 0.8394], ["Hf", 0.4026, 0.5199, 0.885], ["O", 0.9739, 0.4562, 0.9596], ["O", 0.534, 0.612, 0.8478], ["O", 0.6183, 0.9907, 0.8567], ["O", 0.6781, 0.0423, 0.718], ["O", 0.2614, 0.4151, 0.9154], ["Hf", 0.2166, 0.2288, 0.9399], ["O", 0.9106, 0.6741, 0.71], ["Hf", 0.8246, 0.278, 0.933], ["Hf", 0.3441, 0.4234, 0.7613], ["O", 0.6621, 0.1684, 0.8116], ["O", 0.1673, 0.3501, 0.657], ["O", 0.8366, 0.1599, 0.6576], ["O", 0.9308, 0.6505, 0.8733], ["O", 0.3256, 0.1948, 0.659], ["Hf", 0.0809, 0.8109, 0.7386], ["O", 0.3381, 0.3355, 0.8591], ["O", 0.0745, 0.116, 0.9097], ["O", 0.7011, 0.8425, 0.9584], ["O", 0.9037, 0.7727, 0.7666], ["O", 0.2228, 0.0258, 0.8364], ["Hf", 0.3096, 0.8051, 0.679], ["O", 0.6748, 0.3126, 0.9575], ["O", 0.4693, 0.7204, 0.8974], ["O", 0.155, 0.4957, 0.7049], ["O", 0.8871, 0.3812, 0.7101], ["Hf", 0.8766, 0.9999, 0.9337], ["Hf", 0.8897, 0.8248, 0.6817], ["Hf", 0.99, 0.3141, 0.6791], ["O", 0.8066, 0.0847, 0.9045], ["Hf", 0.1616, 0.1355, 0.6912], ["O", 0.3436, 0.1587, 0.7151], ["Hf", 0.2064, 0.1233, 0.875], ["Hf", 0.7227, 0.6348, 0.741], ["O", 0.1812, 0.8369, 0.6563], ["Hf", 0.8731, 0.2504, 0.8077], ["Hf", 0.2386, 0.5727, 0.8112]]}, "definitions": "The barrier for holes is the channel's valence edge less the insulator's, and that for electrons is the insulator's conduction edge less the channel's. By our own rule, the glass's valence edge passes over one filled level for every 20 anions, which in oxides usually puts it 0.2 to 0.7 eV under the highest, and with nitrogen can put it further. Its conduction edge passes over up to as many empty levels that are spread over fewer than ten atoms.", "run_times": ["r²SCAN and HSE06 on the channel's crystal in our DFT code (4 atoms): 11 s on 16 vCPUs (Intel Xeon).", "melt, quench and vibrations of the glass with PET-MAD, 6 runs (106 atoms): 1,720 to 1,969 s each on 4 vCPUs (AMD EPYC).", "r²SCAN relaxation of the glass in our DFT code, 6 runs (106 atoms): 198 to 349 s each on 16 vCPUs (AMD EPYC, Intel Xeon).", "levels of the glass in our DFT code, once with HSE06 and twice with dielectric-dependent PBE0, 6 runs (106 atoms): 651 to 879 s each on 16 vCPUs (AMD EPYC, Intel Xeon).", "melt and quench of the insulator on the channel with PET-MAD, 10 runs (283 atoms): 747 to 3,498 s each on 16 vCPUs (AMD EPYC, Intel Xeon).", "r²SCAN relaxation of the stack in our DFT code, 10 runs (373 atoms): 627 to 1,147 s each on 16 vCPUs (Intel Xeon)."]}